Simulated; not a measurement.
{"material": "SnSe on BiBrTe", "family": "stacked monolayers of unlike semiconductors", "design": {"first": "BiBrTe", "second": "SnSe"}, "what": "The band offsets of one monolayer on another. The barrier for an electron is the second sheet's conduction edge less the first's, and for a hole the first's valence edge less the second's. Where a sheet's two faces are of different elements, the one named last faces the other sheet. A polar sheet's free structure may be given either way up. No sheet's stability was tested. Structures are Cartesian, in Å.", "method": "The programs are VASP 6.6.1 (our patched build r9) and our DFT code, both without spin polarisation. Each free sheet is relaxed in r²SCAN+rVV10 in VASP, within its structure type, after a rough relaxation in PBEsol. Its band edges against the vacuum are from HSE06 in VASP, plus a shift by spin–orbit coupling. Its r²SCAN edges, which are given for comparison, are also VASP's, without the coupling. For BiBrTe, the spin–orbit shift is the difference between HSE06's bands with and without the coupling, in our DFT code. That sheet's bands are then interpolated onto a finer k-mesh, with the help of r²SCAN's bands with the coupling, also from our DFT code. The rise in the vacuum level across BiBrTe is from HSE06 in VASP, plus what the coupling adds to it in our DFT code's HSE06. For SnSe, the spin–orbit shift is from r²SCAN in VASP. A slightly strained common cell gives the spacing, the binding and the dipole that joining makes, which is added to the offsets. The stack is relaxed in r²SCAN+rVV10 in VASP, with no dipole correction. Its binding and dipole are from single points in r²SCAN+rVV10 in our DFT code, with a dipole correction and without spin–orbit coupling. The common cell stands for a twisted or incommensurate stack, on which the spacing and binding depend. The sheets' mixing of states and screening of each other are left out, as are excitons, and an alloy is one ordered cell. The check against measurements used only VASP, with spin–orbit shifts from r²SCAN, so the steps in our DFT code are untested against measurement.", "check_against_measurements": {"summary": "No barrier for electrons was scored against a measurement in this family. Five between dichalcogenides of Mo, W or Pt were missed by 0.07 eV on average (Baranowski 2017, Li 2021, Catanzaro 2023, Zhao 2024, Zhang 2025). The one that was found for another sheet, from MoS₂ into BN, is converted from two measurements for holes that disagree (Xing 2020, Huberich 2026), and the calculation is 1.3 eV under their mean. The barrier for holes failed its check, mostly through doubtful measurements that it missed by up to 2.8 eV, as from WSe₂ into SnS₂ (Zribi 2019). It was 0.4 to 0.5 eV too small into BN from three dichalcogenides (Ulstrup 2019, Sushko 2020, Magorrian 2022), and 0.4 too large from MoSe₂ into PbI₂ (Xiao 2020). From WS₂ into GaS it is 0.97 eV, against 0.58 for stoichiometric GaS and 0.92 for a sulphur-poor film (Lu 2021). The least change below is a guess from those misses. No binding energy was checked.", "properties": {"barrier for electrons": {"bar": "unchecked", "least_change_taken_as_resolved": "0.6 eV"}}, "failed": {"barrier for holes": "an error in a change of 1.12 eV, against a bar of 0.35 and 1.07 for predicting no change, mostly through three doubtful measurements among nine"}}, "caution": "Some of these results are doubtful; see the notes after them.", "first": {"name": "BiBrTe", "formula": "BiTeBr", "structure_type": "octahedra, like CdI₂", "edges_against_the_facing_vacuum_eV": {"r2SCAN": {"valence": -5.971, "conduction": -3.974}, "HSE06": {"valence": -6.179, "conduction": -3.907}, "HSE06_with_spin_orbit_shift": {"valence": -5.849, "conduction": -4.624}}, "edges_in_this_cell's_zone": ["0.24 Å⁻¹ from Γ", "Γ"], "gap_eV": 1.226, "least_direct_gap_eV": 1.325, "vacuum_rise_from_far_to_facing_side_eV": -1.069, "before_relaxing": {"symbols": ["Br", "Bi", "Te"], "cell": [[4.0326, 0.0, 0.0], [-2.0163, 3.492334, 0.0], [0.0, 0.0, 17.483081]], "positions": [[0.0, 2.328223, 7.0], [0.0, 0.0, 8.591157], [2.0163, 1.164111, 10.483081]]}, "relaxed": {"symbols": ["Br", "Bi", "Te"], "cell": [[4.280194, 0.0, 0.0], [-2.140097, 3.706757, 0.0], [0.0, 0.0, 17.579722]], "positions": [[-0.0, 2.471171, 7.0], [-0.0, 0.0, 8.828595], [2.140097, 1.235586, 10.579722]]}}, "second": {"name": "SnSe", "formula": "SnSe", "structure_type": "puckered, like black phosphorus", "edges_against_the_facing_vacuum_eV": {"r2SCAN": {"valence": -4.606, "conduction": -3.235}, "HSE06": {"valence": -4.74, "conduction": -3.15}, "HSE06_with_spin_orbit_shift": {"valence": -4.735, "conduction": -3.224}}, "edges_in_this_cell's_zone": ["0.56 Å⁻¹ from Γ", "0.63 Å⁻¹ from Γ"], "gap_eV": 1.51, "least_direct_gap_eV": 1.711, "vacuum_rise_from_far_to_facing_side_eV": -0.0, "before_relaxing": {"symbols": ["Sn", "Se", "Sn", "Se"], "cell": [[4.2735, 0.0, 0.0], [0.0, 4.7138, 0.0], [0.0, 0.0, 16.7454]], "positions": [[0.0, 0.188552, 9.7454], [2.13675, 2.168348, 9.7454], [2.13675, 2.545452, 7.0], [0.0, -0.188552, 7.0]]}, "relaxed": {"symbols": ["Sn", "Se", "Sn", "Se"], "cell": [[4.174051, 0.0, 0.0], [0.0, 4.486078, 0.0], [0.0, 0.0, 16.911539]], "positions": [[0.0, 0.180593, 9.911539], [2.087026, 2.062446, 9.670984], [2.087026, 2.423632, 7.0], [0.0, 4.305485, 7.240555]]}}, "alignment": "type II, with electrons in BiBrTe and holes in SnSe, 0.10 eV apart", "barriers_from_first_into_second_eV": {"electron": 1.414, "hole": -1.13}, "stack": {"principal_strains": [[-0.0009, -0.0073], [0.0075, 0.0009]], "spacing_A": 3.435, "rigid_binding_meV_per_A2": 16.91, "rise_of_second_sheet_by_the_dipole_eV": 0.015, "before_relaxing": {"symbols": ["Br", "Bi", "Te", "Br", "Bi", "Te", "Br", "Bi", "Te", "Br", "Bi", "Te", "Br", "Bi", "Te", "Br", "Bi", "Te", "Br", "Bi", "Te", "Br", "Bi", "Te", "Br", "Bi", "Te", "Br", "Bi", "Te", "Br", "Bi", "Te", "Br", "Bi", "Te", "Br", "Bi", "Te", "Br", "Bi", "Te", "Br", "Bi", "Te", "Br", "Bi", "Te", "Br", "Bi", "Te", "Br", "Bi", "Te", "Sn", "Se", "Sn", "Se", "Sn", "Se", "Sn", "Se", "Sn", "Se", "Sn", "Se", "Sn", "Se", "Sn", "Se", "Sn", "Se", "Sn", "Se", "Sn", "Se", "Sn", "Se", "Sn", "Se", "Sn", "Se", "Sn", "Se", "Sn", "Se", "Sn", "Se", "Sn", "Se", "Sn", "Se", "Sn", "Se", "Sn", "Se", "Sn", "Se", "Sn", "Se", "Sn", "Se", "Sn", "Se", "Sn", "Se", "Sn", "Se", "Sn", "Se", "Sn", "Se", "Sn", "Se"], "cell": [[15.418572, 0.0, 0.0], [-2.357386, 18.369744, 0.0], [0.0, 0.0, 24.460261]], "positions": [[11.864796, 5.442887, 7.0], [13.645223, 7.143789, 8.828595], [11.27368, 7.82415, 10.579722], [10.675485, 1.360722, 7.0], [12.455912, 3.061624, 8.828595], [10.084368, 3.741985, 10.579722], [10.091448, 12.586677, 7.0], [11.871875, 14.287579, 8.828595], [9.500331, 14.96794, 10.579722], [8.902137, 8.504511, 7.0], [10.682564, 10.205414, 8.828595], [8.31102, 10.885774, 10.579722], [7.712825, 4.422346, 7.0], [9.493253, 6.123248, 8.828595], [7.121709, 6.803609, 10.579722], [6.523514, 0.340181, 7.0], [8.303941, 2.041083, 8.828595], [5.932398, 2.721443, 10.579722], [7.128788, 15.648301, 7.0], [8.909215, 17.349203, 8.828595], [6.537671, 18.029564, 10.579722], [5.939477, 11.566136, 7.0], [7.719904, 13.267038, 8.828595], [5.34836, 13.947398, 10.579722], [4.750166, 7.48397, 7.0], [6.530593, 9.184872, 8.828595], [4.159049, 9.865233, 10.579722], [3.560855, 3.401805, 7.0], [5.341282, 5.102707, 8.828595], [2.969738, 5.783067, 10.579722], [0.014158, 17.689384, 7.0], [4.151971, 1.020541, 8.828595], [1.780427, 1.700902, 10.579722], [2.976817, 14.62776, 7.0], [4.757244, 16.328662, 8.828595], [2.385701, 17.009022, 10.579722], [1.787506, 10.545594, 7.0], [3.567933, 12.246496, 8.828595], [1.19639, 12.926857, 10.579722], [0.598195, 6.463429, 7.0], [2.378622, 8.164331, 8.828595], [0.007079, 8.844691, 10.579722], [14.827456, 2.381263, 7.0], [1.189311, 4.082165, 8.828595], [14.236339, 4.762526, 10.579722], [11.280759, 16.668842, 7.0], [0.0, 0.0, 8.828595], [13.047028, 0.680361, 10.579722], [-1.175153, 13.607218, 7.0], [0.605274, 15.30812, 8.828595], [-1.76627, 15.988481, 10.579722], [13.054107, 9.525053, 7.0], [-0.584037, 11.225955, 8.828595], [12.462991, 11.906316, 10.579722], [-1.156431, 12.564396, 14.548722], [1.638386, 12.880921, 14.789277], [1.848704, 13.17672, 17.460261], [1.245488, 15.942545, 17.219706], [1.455806, 16.238345, 14.548722], [4.250623, 16.55487, 14.789277], [4.460941, 16.850669, 17.460261], [6.215111, 1.24675, 17.219706], [-0.370636, 6.441148, 14.548722], [2.424181, 6.757673, 14.789277], [2.634499, 7.053472, 17.460261], [2.031283, 9.819297, 17.219706], [2.241601, 10.115097, 14.548722], [5.036418, 10.431622, 14.789277], [5.246736, 10.727421, 17.460261], [4.64352, 13.493246, 17.219706], [4.853838, 13.789046, 14.548722], [7.648655, 14.105571, 14.789277], [7.858973, 14.40137, 17.460261], [7.255757, 17.167195, 17.219706], [7.466075, 17.462994, 14.548722], [10.260892, 17.77952, 14.789277], [10.471211, 18.075319, 17.460261], [12.22538, 2.4714, 17.219706], [0.415159, 0.3179, 14.548722], [3.209976, 0.634425, 14.789277], [3.420294, 0.930224, 17.460261], [2.817078, 3.696049, 17.219706], [3.027396, 3.991849, 14.548722], [5.822213, 4.308374, 14.789277], [6.032531, 4.604173, 17.460261], [5.429315, 7.369998, 17.219706], [5.639633, 7.665797, 14.548722], [8.43445, 7.982323, 14.789277], [8.644769, 8.278122, 17.460261], [8.041552, 11.043947, 17.219706], [8.251871, 11.339746, 14.548722], [11.046688, 11.656271, 14.789277], [11.257006, 11.952071, 17.460261], [10.65379, 14.717896, 17.219706], [10.864108, 15.013695, 14.548722], [13.658925, 15.33022, 14.789277], [-1.549329, 15.62602, 17.460261], [13.266027, 18.391845, 17.219706], [6.425429, 1.542549, 14.548722], [9.220246, 1.859074, 14.789277], [9.430564, 2.154874, 17.460261], [8.827348, 4.920699, 17.219706], [9.037666, 5.216498, 14.548722], [11.832483, 5.533023, 14.789277], [12.042801, 5.828823, 17.460261], [11.439585, 8.594648, 17.219706], [11.649903, 8.890447, 14.548722], [14.44472, 9.206972, 14.789277], [-0.763533, 9.502772, 17.460261], [14.051822, 12.268597, 17.219706], [12.435698, 2.767199, 14.548722], [15.230515, 3.083724, 14.789277], [0.022262, 3.379523, 17.460261], [14.837617, 6.145348, 17.219706]]}, "relaxed": {"symbols": ["Br", "Bi", "Te", "Br", "Bi", "Te", "Br", "Bi", "Te", "Br", "Bi", "Te", "Br", "Bi", "Te", "Br", "Bi", "Te", "Br", "Bi", "Te", "Br", "Bi", "Te", "Br", "Bi", "Te", "Br", "Bi", "Te", "Br", "Bi", "Te", "Br", "Bi", "Te", "Br", "Bi", "Te", "Br", "Bi", "Te", "Br", "Bi", "Te", "Br", "Bi", "Te", "Br", "Bi", "Te", "Br", "Bi", "Te", "Sn", "Se", "Sn", "Se", "Sn", "Se", "Sn", "Se", "Sn", "Se", "Sn", "Se", "Sn", "Se", "Sn", "Se", "Sn", "Se", "Sn", "Se", "Sn", "Se", "Sn", "Se", "Sn", "Se", "Sn", "Se", "Sn", "Se", "Sn", "Se", "Sn", "Se", "Sn", "Se", "Sn", "Se", "Sn", "Se", "Sn", "Se", "Sn", "Se", "Sn", "Se", "Sn", "Se", "Sn", "Se", "Sn", "Se", "Sn", "Se", "Sn", "Se", "Sn", "Se", "Sn", "Se"], "cell": [[15.418572, 0.0, 0.0], [-2.357386, 18.369744, 0.0], [0.0, 0.0, 23.998178]], "positions": [[11.862717, 5.447909, 7.011237], [13.647933, 7.133768, 8.862014], [11.268852, 7.806188, 10.619449], [10.657675, 1.358631, 7.0132], [12.46158, 3.058728, 8.860036], [10.096375, 3.732829, 10.635311], [10.102344, 12.590914, 7.007139], [11.870023, 14.288856, 8.868645], [9.489329, 14.961681, 10.62528], [8.892867, 8.502991, 7.011089], [10.693342, 10.196798, 8.84409], [8.320245, 10.878042, 10.596016], [7.700874, 4.422909, 7.0], [9.496173, 6.10948, 8.851584], [7.130541, 6.787867, 10.63026], [6.512795, 0.354703, 7.012725], [8.306475, 2.052107, 8.853634], [5.931197, 2.728824, 10.622627], [7.129779, 15.662253, 7.007366], [8.912244, 17.356904, 8.863255], [6.525982, 18.036374, 10.618519], [5.924712, 11.558765, 7.013274], [7.72832, 13.269668, 8.829254], [5.367693, 13.94937, 10.597429], [4.754239, 7.491423, 7.003137], [6.526634, 9.168673, 8.849164], [4.159476, 9.851186, 10.627006], [3.548515, 3.410272, 7.019525], [5.341414, 5.108959, 8.854176], [2.977516, 5.779744, 10.629014], [0.016265, 17.699028, 7.019781], [4.150123, 1.029637, 8.860849], [1.780865, 1.697732, 10.638704], [2.970461, 14.626711, 7.019076], [4.759002, 16.33945, 8.839598], [2.397584, 17.010706, 10.618333], [1.794102, 10.555249, 7.016436], [3.560376, 12.238929, 8.856534], [1.191308, 12.925264, 10.626083], [0.588276, 6.465824, 7.018134], [2.376068, 8.164362, 8.859786], [0.019188, 8.833813, 10.633526], [14.82929, 2.391754, 7.012503], [1.187348, 4.081463, 8.86901], [14.229986, 4.751102, 10.640427], [11.265215, 16.667249, 7.024732], [-0.000444, 0.007414, 8.860761], [13.057134, 0.682392, 10.636882], [-1.179461, 13.612519, 7.023419], [0.599682, 15.313049, 8.85884], [-1.764151, 15.995773, 10.630035], [13.056653, 9.525008, 7.010882], [-0.58835, 11.224675, 8.864436], [12.466215, 11.893445, 10.633684], [-1.149876, 12.575885, 14.050726], [1.653516, 12.869098, 14.323321], [1.846307, 13.1823, 16.998178], [1.254337, 15.928911, 16.746022], [1.44268, 16.229543, 14.059011], [4.257919, 16.54717, 14.248753], [4.454893, 16.857512, 16.939541], [6.218999, 1.238272, 16.74206], [-0.369906, 6.461394, 14.044473], [2.43002, 6.751779, 14.289429], [2.633647, 7.058957, 16.964528], [2.031882, 9.801058, 16.706026], [2.238303, 10.12503, 14.032227], [5.046631, 10.438473, 14.286701], [5.239383, 10.741666, 16.975129], [4.649404, 13.486366, 16.805684], [4.830753, 13.785426, 14.116575], [7.649606, 14.109955, 14.249679], [7.84754, 14.410893, 16.942464], [7.256303, 17.160156, 16.76528], [7.468514, 17.449769, 14.083596], [10.273451, 17.760734, 14.278949], [10.474108, 18.085692, 16.953698], [12.22731, 2.456109, 16.702128], [0.41031, 0.328004, 14.026414], [3.22068, 0.617108, 14.259162], [3.417772, 0.929437, 16.943463], [2.818524, 3.678645, 16.705803], [3.025799, 3.993047, 14.02748], [5.826314, 4.299212, 14.259643], [6.028874, 4.612876, 16.9423], [5.430983, 7.357413, 16.713844], [5.631072, 7.689315, 14.036817], [8.441479, 7.994072, 14.25243], [8.633479, 8.287372, 16.948921], [8.045257, 11.036869, 16.821314], [8.231516, 11.349224, 14.136722], [11.047436, 11.666626, 14.271071], [11.252542, 11.965182, 16.952989], [10.649312, 14.706421, 16.752517], [10.876519, 15.012533, 14.079108], [-1.741503, 15.31852, 14.316539], [-1.545462, 15.638265, 16.984761], [0.211161, 0.012366, 16.707446], [6.426058, 1.534137, 14.058966], [9.22761, 1.845647, 14.251474], [9.426083, 2.163669, 16.935019], [8.829121, 4.909217, 16.713554], [9.026317, 5.236956, 14.034985], [11.83658, 5.534618, 14.243366], [12.038682, 5.838618, 16.934992], [11.438796, 8.581767, 16.769559], [11.645338, 8.91536, 14.096588], [-0.967767, 9.213672, 14.295036], [-0.765989, 9.515434, 16.968047], [-1.367547, 12.258373, 16.719338], [12.431138, 2.780886, 14.024755], [-0.179832, 3.078566, 14.257514], [0.020253, 3.38585, 16.941061], [-0.580253, 6.134008, 16.714467]]}}, "notes_on_the_results": {"warnings": ["Whatever its alignment is said to be, the junction has next to no gap, by HSE06's or r²SCAN's edges or at the k-points of the strained stack. Electrons can then cross between the sheets, which the stack's coarse k-mesh counts badly, so the dipole, the barriers and the type of alignment are unreliable."]}, "run_times": ["HSE06 bands of a free sheet in our DFT code, on 12×12 k-points (3 atoms): 24 s on 16 vCPUs (Intel Xeon).", "HSE06 bands of a free sheet with spin–orbit coupling in our DFT code, on 12×12 k-points (3 atoms): 322 s on 16 vCPUs (AMD EPYC).", "r²SCAN bands of a free sheet with spin–orbit coupling in our DFT code, on 24×24 k-points (3 atoms): 55 s on 16 vCPUs (Intel Xeon).", "single point in r²SCAN+rVV10, in our DFT code (114 atoms): 51 s on 32 vCPUs (AMD EPYC).", "single point in r²SCAN+rVV10, in our DFT code, 2 runs (54 to 60 atoms): 66 to 138 s each on 16 vCPUs (Intel Xeon)."]}